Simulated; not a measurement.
{"formula": "SrTaF7", "space_group": "P2_1/m", "property": "point defect", "of": {"defect": "Ti on Ta's site"}, "method": {"name": "HSE06 supercell at one k-point, with the atoms held where r²SCAN left them after a search in PBEsol, and corrected for its size", "program": "VASP 6.6.1, with our DFT code for the band gap and the permittivities, and pydefect 0.10.1 for the correction", "known_error": "Only two deep acceptors' levels were checked, which were 0.06 and 0.13 eV deeper than measured."}, "notes": ["Charges from +1 to −2 were calculated, in a supercell of 72 atoms whose images lie 9.9 Å apart. There, at one mean-value k-point, away from Γ, VASP relaxed eleven defect structures with PBEsol, and then, with r²SCAN, the best at each charge that the defect held. A relaxation stops, often at its first step in the second functional, once it is predicted to gain under 4 meV more in the first or 8 meV in the second, and that gain is counted. One that runs out of steps may have up to 50 meV left. The size correction (after Kumagai and Oba) uses a static permittivity of 7.7 to 8.6 by axis.", "Where Ti has a partly filled d or f shell, its levels are less sure, since its structures and spins are r²SCAN's, and a hybrid too can misplace such a shell.", "This Ti has no valence electron left to give once the defect's charge is −1, so at +1 the further holes are on the host's atoms, some of which may have formed a new bond. Only the nearest neighbours are listed, so longer bonds may be left out.", "The remaining notes are on the crystal's structure and ground state.", "The gap of a halide in r²SCAN is typically 25 to 35% too narrow, by our tests."], "caution": "Some of these results are doubtful; see the notes after them.", "structure": {"cell": {"a": 4.875, "b": 7.218, "c": 6.718, "beta": 94.29}, "sites": [["Sr", "2e", 0.031, 0.25, 0.3169], ["Ta", "2e", 0.4644, 0.25, 0.7817], ["F", "2e", 0.1671, 0.25, 0.9542], ["F", "2e", 0.5837, 0.25, 0.5053], ["F", "2e", 0.649, 0.25, 0.0514], ["F", "4f", 0.1923, 0.0758, 0.6412], ["F", "4f", 0.3239, 0.5264, 0.2155]], "relaxed_in": "r²SCAN", "starting_structure": "a calculated one from the Materials Project"}, "values": {"host_band_gap_eV": 7.85, "stable_charges": [1, 0, -1, -2], "transition_levels": [{"charges": "+1/0", "above_valence_band_eV": 0.57, "below_conduction_band_eV": 7.27}, {"charges": "0/-1", "above_valence_band_eV": 2.06, "below_conduction_band_eV": 5.78}, {"charges": "-1/-2", "above_valence_band_eV": 7.35, "below_conduction_band_eV": 0.5}]}, "ground_state": {"method": "r²SCAN", "program": "our DFT code", "energy_above_hull_meV_per_atom": 0, "magnetic_order": "none"}, "notes_on_the_results": {"notes": ["VASP then ran HSE06 on four of the defect's structures and on the perfect cell, with the atoms held. Those are the states that were stable in r²SCAN or might become so, and the hybrid hasn't tested any other charge. The valence-band top is the perfect cell's highest level, moved by r²SCAN's step from its k-point to the true top, and the gap of 7.8 eV is HSE06's by our DFT code. These values leave out spin–orbit coupling, which narrows the ground state's gap by 0.04 eV.", "As the Fermi level rises through the gap, the defect's charge goes from +1 to 0, then −1, then −2. (+1/0) lies 0.57 eV above the valence-band top and 7.27 eV below the conduction-band bottom. (0/−1) lies 2.06 eV above the valence-band top and 5.78 eV below the conduction-band bottom. (−1/−2) lies 7.35 eV above the valence-band top and 0.50 eV below the conduction-band bottom.", "Counting from the valence-band top, the study from r²SCAN's energies, in the same gap, has (+1/0) at 0.76 eV; (0/−1) at 2.15 eV; (−1/−2) at 7.53 eV.", "At a charge of −1, it has 7 F at 1.88 to 2.04 Å, where Ta had 7 F at 1.91 to 2.01 Å. At a charge of −2, with one unpaired electron and 98% of the atoms' spin on one Ti, it has 7 F at 1.96 to 2.10 Å, where Ta had 7 F at 1.91 to 2.01 Å. At a charge of 0, with one unpaired electron and 95% of the atoms' spin on two F, it has 7 F at 1.84 to 2.11 Å, where Ta had 7 F at 1.91 to 2.01 Å, and lies 0.3 Å off the site. At a charge of +1, it has 6 F at 1.81 to 2.12 Å, where Ta had 7 F at 1.91 to 2.01 Å (of which 1 F is now 3.14 Å away), and lies 0.4 Å off the site, and one F atom has moved 1.6 Å off its site.", "At a charge of +1, HSE06 leaves a force of 1.9 eV/Å, net of any in the perfect cell, on an atom, so that state might gain up to some tenths of an eV by relaxing.", "In the study in r²SCAN, the last hole at a charge of +1 is bound hardly more deeply, if at all, than one that traps itself in the perfect crystal, which gains 1.61 eV with its self-interaction avoided. So it may belong or pass to the host, and that charge may not be stable. In the study in r²SCAN, the last electron at a charge of −2 is bound hardly more deeply, if at all, than one that traps itself in the perfect crystal, which gains 1.27 eV with its self-interaction avoided. So it may belong or pass to the host, and that charge may not be stable. HSE06 often makes so wide a gap too narrow, by a few tenths of an eV or, in the widest, by over 2 eV, so levels may lie further from one edge or both than is given, and one just inside the true gap may be missed."]}, "run_times": {"this_property": ["Our DFT code, r²SCAN single point (18 atoms, 40 k-points): 8 s on 4 vCPUs (AMD EPYC).", "Our DFT code, HSE06 single point with band energies (18 atoms, 24 k-points, bands at 2 k-points): 48 s on 16 vCPUs (AMD EPYC).", "Our DFT code, r²SCAN single point with band energies (18 atoms, 72 k-points, bands at 4 k-points): 11 s on 4 vCPUs (AMD EPYC).", "Our DFT code, r²SCAN DFPT Γ-point phonons, permittivity and Born charges with their ground state (18 atoms, 40 k-points, further k-points of its own for the field's response): 30 s on 16 vCPUs (AMD EPYC).", "pydefect, finite-size charge corrections, 14 runs: 2 to 3 s each on 4 vCPUs, summing to 30 s.", "Its runs, timed or not, include those on the perfect crystal, and the semilocal search for the defect's structures."]}}